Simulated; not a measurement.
{"formula": "MnAs", "space_group": "P6_3/mmc", "property": "relaxed structure and ground state", "method": {"name": "vdW-DF-cx", "program": "VASP 6.6.1", "in_general": "The crystal is relaxed with density functional theory in VASP, a plane-wave PAW code, using vdW-DF-cx, a nonlocal van der Waals functional, with spin. DFT starts from a learned potential's guess (PET-MAD or PET-OMat) where that lies near the starting structure, and from the starting structure too where the guess goes far. A few collinear magnetic orders are tried wherever a moment survives, and the relaxation keeps the starting symmetry unless such an order lowers it. All this is at 0 K, for perfectly ordered crystals, without zero-point energy, spin–orbit coupling or a Hubbard U. VASP gives the energies, forces and stresses, and our own optimiser moves the atoms and the cell, with the stress corrected for the finite cutoff.", "caveats": ["This functional's exchange is a GGA's, which makes a magnetic insulator's gap far too narrow, or closes it. In our test rev-vdW-DF2 gave NiCl₂ 1.0 eV, where HSE06 gave 4.2.", "It is sometimes given in P6₃mc, a subgroup of this structure's P6₃/mmc."]}, "notes": ["This functional's exchange is a GGA's, which makes a magnetic insulator's gap far too narrow, or closes it. In our test rev-vdW-DF2 gave NiCl₂ 1.0 eV, where HSE06 gave 4.2."], "values": {"volume_Å3_per_atom": 14.95, "density_g_per_cm3": 7.21, "formation_energy_eV_per_atom": -0.243, "band_gap_eV": 0.0, "magnetic_order": "antiferromagnetic", "net_spin_moment_μB_per_formula_unit": 0.0, "largest_atomic_spin_moment_μB": 2.49}, "structure": {"cell": {"a": 3.6, "c": 5.326}, "sites": [["Mn", "2a", 0, 0, 0], ["As", "2c", "1/3", "2/3", 0.25]], "relaxed_in": "vdW-DF-cx", "starting_structure": "a measured one from the Crystallography Open Database", "before_relaxation": {"space_group": "P6_3/mmc", "cell": {"a": 3.71, "c": 5.691}, "sites": [["Mn", "2a", 0, 0, 0], ["As", "2c", "1/3", "2/3", 0.25]]}}, "measured": ["Measured at an unlisted temperature: a = 3.710 Å and c = 5.691 Å (Wyckoff, Crystal Structures, volume 1, 1963; COD 9008898). That cell is probably in the old kX units, and so may be 0.2% too short. The relaxed volume is 11.9% smaller."], "notes_on_the_results": {"notes": ["Relaxed MnAs: space group P6_3/mmc, 4 atoms in the primitive cell, 14.95 Å³ per atom, 7.21 g/cm³", "Neighbours: Mn has 6 As at 2.47 Å and 2 Mn at 2.66 Å [MnAs₆ octahedron, angles 86 to 94°]. As has 6 Mn at 2.47 Å.", "Formation energy: −0.243 eV per atom, from antiferromagnetic fcc Mn (space group Fm-3m, not its usual form) and grey As (space group R-3m).", "Magnetism: undecided, since the lowest states are too close to rank with confidence. One has a net moment of 2.6 μB per formula unit, and the results here are for another, which is antiferromagnetic, with no net moment. Spins are opposed in half of the Mn–Mn pairs at 2.66 Å and in none at 3.60 Å. The spins form (001) layers 2.7 Å apart, two up and two down. The moments within atomic spheres, whose radii are about 0.4 of each atom's shortest bond and so grow with it, are Mn ±2.49; As ±0.09 and 0.00 μB.", "This is the lowest state found from 15 collinear starts. On the structure relaxed from parallel spins, rougher runs with fewer k-points give the states these energies in meV per Mn, by the share of Mn–Mn pairs that are opposed: parallel, 0; this order (half at 2.71 Å, none at 3.59 Å and none at 6.21 Å), +0.9; none at 2.71 Å, 1/3 at 3.59 Å and 2/3 at 6.21 Å, +11.2; all at 2.71 Å, none at 3.59 Å and none at 6.21 Å, +45. With each relaxed and with the full k-points, this state lies 3.8 meV per Mn below parallel spins. The list leaves out further states, from +47 up.", "Band gap (vdW-DF-cx): none, so it is a metal. The density of states at the Fermi level, averaged over about 0.1 eV, is 0.65 per eV per atom."]}, "run_times": {"this_calculation": ["The learned potential PET-OMat, first guess at the structure, which DFT may not use (4 atoms): 8 s on 4 vCPUs (Intel Xeon).", "VASP, vdW-DF-cx single point, 18 runs: from 25 s (4 atoms, 486 k-points, light settings) to 3.1 min (8 atoms, 1,125 k-points, spin-polarised) on 16 vCPUs, summing to 24 min.", "VASP, vdW-DF-cx single point, 3 runs (16 atoms, 216 k-points, spin-polarised, light settings): 3.7 to 4.8 min each on 32 vCPUs, summing to 13 min.", "The learned potential PET-OMat, finite-difference Hessian to precondition DFT's relaxation, 5 runs: from 6 s to 9 s (both of those: 4 atoms) on 4 vCPUs (Intel Xeon), summing to 38 s.", "VASP, vdW-DF-cx relaxation, 5 runs (spin-polarised): from 2.1 min (4 atoms, 486 k-points, 4 steps) to 6.1 min (4 atoms, 2,250 k-points, 5 steps) on 16 vCPUs, summing to 21 min.", "VASP, vdW-DF-cx single point with band energies (8 atoms, 1,125 k-points, bands at 101 k-points, spin-polarised): 5.7 min on 16 vCPUs (Intel Xeon).", "Together these used 21 vCPU-hours."]}}